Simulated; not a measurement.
{"formula": "C", "crystal": "diamond", "space_group": "Fd-3m", "property": "how much a point defect lowers the lattice thermal conductivity", "of": {"defect": "Ir on C's site", "site": "8a (0.125, 0.125, 0.125)", "charge": -1, "unpaired_electrons": 0, "guest's_distance_from_that_site_in_r²SCAN_Å": 0.25, "masses_amu": {"Ir": 192.2, "C": 12.0}, "1e20_per_cm3_as_percent_of_the_atoms": 0.056}, "series": ["Defects on C's site in diamond, at a charge of −1, as scatterers of heat", "Ir on C's site in diamond, at each charge, as a scatterer of heat", "Ir on C's site in different crystals, at a charge of −1, as a scatterer of heat"], "method": {"programs": "VASP 6.6.1 for the forces, phono3py 4.13 for three-phonon scattering and the Boltzmann equation, FourPhonon 1.3 for four-phonon scattering, and our own scripts for the sum over the three lowest branches, isotope scattering (by Tamura's formula), relaxations, force constants and T-matrix", "steps": ["The defect's spin and starting structure were taken from a separate search of ours in VASP, among several structures. By that search's energies in r²SCAN, set against HSE06's band edges, this is its stable charge for Fermi levels from 4.39 to 5.3 eV above the valence-band top, in a gap of 5.3 eV.", "It was relaxed in r²SCAN in supercells of 64 and 216 sites, and from r²SCAN's structure in HSE06 and in PBEsol in 64, each at that method's own lattice constants, in a uniform background charge. Since one k-point can distort a defect in the small supercell, r²SCAN relaxed it there with 4 symmetric ones, and the force that one alone then leaves was taken out of the other two methods' relaxations. Its distances and stretching constants are given for the large supercell in r²SCAN, and for the small one in the other two.", "In each of those, force constants were calculated for the guest and its first neighbours, and for any far-moved or spin-bearing atoms and their neighbours, by moves of ±0.02 Å, with symmetry used for equivalent atoms. In r²SCAN's small supercell that was done for the nearest 17 atoms, out to about the second neighbours, and every method takes the outer ones' part from there. HSE06 and PBEsol take the change from the small supercell to the large one from r²SCAN. Further out, to about 7 Å, the change in the force constants comes from the defect's strain and the pure crystal's third-order constants.", "Each phonon's rate of scattering is the T-matrix's, which holds to all orders for one defect in an endless crystal (after Mingo and others, 2010). It's averaged over the defect's orientations, multiplied by the concentration, and added to the phonon's other rates. A rate that is given for a frequency is a weighted mean over the phonons within about 12% of it, each scaled to it as the fourth power (or within about 20% and as the square, for the pure crystal's). So near a sharp resonance it can be far from the rate at that very frequency. Mass and bonds interfere, so their separate parts don't add up to the whole. A resonance here is a frequency at which one scattering channel's phase shift rises through an odd multiple of π/2, where that channel scatters as strongly as it can. It may be sharp or very broad, and is counted only if the shift goes on by at least 0.1π before it falls back. The shifts are found with the crystal's spectrum smoothed over about 0.2% of its highest frequency, so a resonance that needs a sharper feature of that spectrum, such as a flat band's edge, isn't counted. In 200 tests on coarser grids of frequencies and wavevectors, 96% gave the same result within 3%. In the others the lowest resonance moved by up to 60%, or was found on only one grid.", "The pure crystal was relaxed in each method, at 0 K and with no thermal expansion. HSE06's was relaxed in r²SCAN with the hybrid's change in the forces and stress added, as found in a supercell of 64 atoms.", "Its harmonic force constants come from moving each atom by ±0.02 Å, in r²SCAN in a supercell of 216 atoms. HSE06's and PBEsol's are those, plus the method's own difference from r²SCAN in 64 atoms. Each supercell has one k-point, away from Γ, and a cutoff of 420 eV.", "Its third- and fourth-order constants were fitted to the forces in small, randomly shaken supercells, in r²SCAN and in PBEsol. HSE06 has no fit of its own. It takes r²SCAN's, with the third order multiplied by 1.06, the ratio of the two methods' cubic forces in one shaken supercell.", "The conductivity is the lattice's alone, with three-phonon, four-phonon and natural isotope scattering, and is a mean over directions unless one is named. Relaxation times were summed over a mesh of 29,791 wavevectors, except in the three lowest branches, which our own script summed over 6,000 distinct ones that crowd towards Γ. There the three- and four-phonon rates are interpolated, with the three-phonon ones near Γ calculated on meshes two and four times as fine. For longer waves than were calculated, both are taken to fall as the square of the frequency. What the full solution of the Boltzmann equation adds to the relaxation times' result was taken from a mesh of 9,261 wavevectors, and the tunnelling between branches was added."], "known_error": "This method missed our pass mark against measurements at 300 K. For 11 impurities that give few free carriers, r²SCAN's added thermal resistivity is typically off by a factor of 1.6, either way, where the mark was 1.5. The worst three are off by 2.5 to 3, and the conductivity itself typically by 22%. Of 21 pairs of their samples that differ clearly, 15 are in the right order. A twelfth impurity gave no result. It's much worse for dopants that give free carriers. For five in Si, 3C-SiC and GaN, the measured added resistivity is typically four times r²SCAN's, and can be far more, probably because the carriers' own scattering is left out. So these values aren't those of a crystal with that many free carriers. The change in the force constants is cut off beyond the nearest atoms, in every method alike. Against r²SCAN's own forces for a frozen sound wave, on ten dopants, that put the bonds' part of the scattering off by about 10% in the middle of the acoustic band, and by a typical factor of 1.5 (2.7 at worst) at the lowest frequencies tested, either way. Against published calculations of 12 defects, r²SCAN's added resistivity is within 40% for nine. For three shallow dopants it's about two to four times smaller than theirs, which we haven't explained."}, "results": {"r²SCAN": {"mean_conductivity_at_300_K_without_free_carriers_W_per_m_K": {"pure": 2250, "1e17 per cm³": 2210, "1e18 per cm³": 1990, "1e19 per cm³": 1230, "1e20 per cm³": 344, "1e21 per cm³": 70.5}, "defects_per_cm3_that_lower_it_by": {"a tenth": 8.3e+17, "half": 1.2e+19}, "with_1e20_defects_per_cm3": {"fall_at_300_K_percent": 85, "added_thermal_resistivity_at_300_K_m_K_per_kW": 2.5, "conductivity_at_300_K_with_part_of_the_scattering_W_per_m_K": {"the change of mass alone": 487, "the change of the bonds alone": 486}, "other_conductivities_W_per_m_K": {"at 200 K": {"pure": 4770, "with_defects": 370}, "at 400 K": {"pure": 1540, "with_defects": 353}, "at 600 K": {"pure": 964, "with_defects": 342}, "with boundaries that limit free paths to 20 nm, at 300 K": {"pure": 77.9, "with_defects": 59.5}, "with boundaries that limit free paths to 100 nm, at 300 K": {"pure": 314, "with_defects": 147}, "with boundaries that limit free paths to 1000 nm, at 300 K": {"pure": 1220, "with_defects": 240}}, "below_which_half_of_the_heat_is_carried_by_relaxation_times_at_300_K": {"frequency_THz": {"pure": 14}, "free_path_nm": {"pure": 500}}, "mean_scattering_rates_of_phonons_at_300_K_per_ns": {"4 THz": {"by_the_defects": 200, "by_their_mass_alone": 31, "by_their_bonds_alone": 2.0, "in_the_pure_crystal": 4.3}, "6 THz": {"by_the_defects": 180, "by_their_mass_alone": 1600, "by_their_bonds_alone": 14, "in_the_pure_crystal": 8.7}, "8 THz": {"by_the_defects": 79, "by_their_mass_alone": 220, "by_their_bonds_alone": 74, "in_the_pure_crystal": 13}, "12 THz": {"by_the_defects": 130, "by_their_mass_alone": 73, "by_their_bonds_alone": 280, "in_the_pure_crystal": 19}, "16 THz": {"by_the_defects": 170, "by_their_mass_alone": 54, "by_their_bonds_alone": 180, "in_the_pure_crystal": 21}, "24 THz": {"by_the_defects": 130, "by_their_mass_alone": 76, "by_their_bonds_alone": 110, "in_the_pure_crystal": 40}}}, "lowest_resonance": {"frequency_THz": 4.7}, "the_guest's_neighbours": [{"to": "1 C", "distance_Å": 1.84, "stretching_constant_eV_per_Å2": 35.1}, {"to": "3 C", "distance_Å": 1.86, "stretching_constant_eV_per_Å2": 31.4}], "C's_neighbours_in_the_pure_crystal": [{"to": "4 C", "distance_Å": 1.54, "stretching_constant_eV_per_Å2": 13.8}], "principal_stiffnesses_against_moving_that_atom_alone_eV_per_Å2": {"Ir": [54.5, 54.5, 63.4], "C in the pure crystal": [46.2, 46.2, 46.2]}}, "HSE06": {"mean_conductivity_at_300_K_without_free_carriers_W_per_m_K": {"pure": 2510, "1e17 per cm³": 2460, "1e18 per cm³": 2210, "1e19 per cm³": 1350, "1e20 per cm³": 377, "1e21 per cm³": 76.9}, "defects_per_cm3_that_lower_it_by": {"a tenth": 7.6e+17, "half": 1.2e+19}, "with_1e20_defects_per_cm3": {"fall_at_300_K_percent": 85, "added_thermal_resistivity_at_300_K_m_K_per_kW": 2.3, "conductivity_at_300_K_with_part_of_the_scattering_W_per_m_K": {"the change of mass alone": 511, "the change of the bonds alone": 573}, "other_conductivities_W_per_m_K": {"at 200 K": {"pure": 5440, "with_defects": 406}, "at 400 K": {"pure": 1700, "with_defects": 387}, "at 600 K": {"pure": 1060, "with_defects": 377}, "with boundaries that limit free paths to 20 nm, at 300 K": {"pure": 79.3, "with_defects": 61.3}, "with boundaries that limit free paths to 100 nm, at 300 K": {"pure": 323, "with_defects": 155}, "with boundaries that limit free paths to 1000 nm, at 300 K": {"pure": 1300, "with_defects": 258}}, "below_which_half_of_the_heat_is_carried_by_relaxation_times_at_300_K": {"frequency_THz": {"pure": 14}, "free_path_nm": {"pure": 580}}, "mean_scattering_rates_of_phonons_at_300_K_per_ns": {"4 THz": {"by_the_defects": 120, "by_their_mass_alone": 28, "by_their_bonds_alone": 1.5, "in_the_pure_crystal": 3.3}, "6 THz": {"by_the_defects": 220, "by_their_mass_alone": 1500, "by_their_bonds_alone": 9.6, "in_the_pure_crystal": 6.9}, "8 THz": {"by_the_defects": 79, "by_their_mass_alone": 240, "by_their_bonds_alone": 45, "in_the_pure_crystal": 11}, "12 THz": {"by_the_defects": 110, "by_their_mass_alone": 76, "by_their_bonds_alone": 270, "in_the_pure_crystal": 17}, "16 THz": {"by_the_defects": 160, "by_their_mass_alone": 55, "by_their_bonds_alone": 180, "in_the_pure_crystal": 19}, "24 THz": {"by_the_defects": 130, "by_their_mass_alone": 75, "by_their_bonds_alone": 110, "in_the_pure_crystal": 38}}}, "lowest_resonance": {"frequency_THz": 4.8}, "the_guest's_neighbours": [{"to": "1 C", "distance_Å": 1.82, "stretching_constant_eV_per_Å2": 38.7}, {"to": "3 C", "distance_Å": 1.86, "stretching_constant_eV_per_Å2": 33.5}], "C's_neighbours_in_the_pure_crystal": [{"to": "4 C", "distance_Å": 1.53, "stretching_constant_eV_per_Å2": 15.6}], "principal_stiffnesses_against_moving_that_atom_alone_eV_per_Å2": {"Ir": [55.6, 55.6, 67.5], "C in the pure crystal": [48.9, 48.9, 48.9]}}, "PBEsol": {"mean_conductivity_at_300_K_without_free_carriers_W_per_m_K": {"pure": 2220, "1e17 per cm³": 2180, "1e18 per cm³": 1970, "1e19 per cm³": 1220, "1e20 per cm³": 348, "1e21 per cm³": 71.2}, "defects_per_cm3_that_lower_it_by": {"a tenth": 8.3e+17, "half": 1.3e+19}, "with_1e20_defects_per_cm3": {"fall_at_300_K_percent": 84, "added_thermal_resistivity_at_300_K_m_K_per_kW": 2.4, "conductivity_at_300_K_with_part_of_the_scattering_W_per_m_K": {"the change of mass alone": 486, "the change of the bonds alone": 510}, "other_conductivities_W_per_m_K": {"at 200 K": {"pure": 4770, "with_defects": 378}, "at 400 K": {"pure": 1510, "with_defects": 356}, "at 600 K": {"pure": 934, "with_defects": 341}, "with boundaries that limit free paths to 20 nm, at 300 K": {"pure": 79.5, "with_defects": 60.9}, "with boundaries that limit free paths to 100 nm, at 300 K": {"pure": 319, "with_defects": 150}, "with boundaries that limit free paths to 1000 nm, at 300 K": {"pure": 1210, "with_defects": 246}}, "below_which_half_of_the_heat_is_carried_by_relaxation_times_at_300_K": {"frequency_THz": {"pure": 14}, "free_path_nm": {"pure": 490}}, "mean_scattering_rates_of_phonons_at_300_K_per_ns": {"4 THz": {"by_the_defects": 220, "by_their_mass_alone": 35, "by_their_bonds_alone": 1.9, "in_the_pure_crystal": 4.1}, "6 THz": {"by_the_defects": 160, "by_their_mass_alone": 1500, "by_their_bonds_alone": 12, "in_the_pure_crystal": 8.2}, "8 THz": {"by_the_defects": 77, "by_their_mass_alone": 190, "by_their_bonds_alone": 61, "in_the_pure_crystal": 13}, "12 THz": {"by_the_defects": 130, "by_their_mass_alone": 70, "by_their_bonds_alone": 270, "in_the_pure_crystal": 19}, "16 THz": {"by_the_defects": 170, "by_their_mass_alone": 54, "by_their_bonds_alone": 180, "in_the_pure_crystal": 22}, "24 THz": {"by_the_defects": 120, "by_their_mass_alone": 80, "by_their_bonds_alone": 100, "in_the_pure_crystal": 42}}}, "lowest_resonance": {"frequency_THz": 4.6}, "the_guest's_neighbours": [{"to": "1 C", "distance_Å": 1.82, "stretching_constant_eV_per_Å2": 37.9}, {"to": "3 C", "distance_Å": 1.86, "stretching_constant_eV_per_Å2": 31.5}], "C's_neighbours_in_the_pure_crystal": [{"to": "4 C", "distance_Å": 1.54, "stretching_constant_eV_per_Å2": 14.2}], "principal_stiffnesses_against_moving_that_atom_alone_eV_per_Å2": {"Ir": [52.6, 52.6, 63.1], "C in the pure crystal": [45.1, 45.1, 45.1]}}}, "agreement": "At 300 K, 1e20 of these defects per cm³ lower the mean conductivity by 85% in r²SCAN, 85% in HSE06 and 84% in PBEsol. So the methods agree closely on the added resistivity, whose largest value is 1.09 times the smallest. Beside that of the C that it replaces, the guest's mean stiffness is 24% higher in r²SCAN, 22% higher in HSE06 and 24% higher in PBEsol. In every method the changes of mass and of the bonds scatter about equally. The lowest resonance is at 4.7 THz in r²SCAN, 4.8 THz in HSE06 and 4.6 THz in PBEsol.", "structure": {"host": {"cell_in_Å": {"r²SCAN": {"a": 3.561}, "HSE06": {"a": 3.543}, "PBEsol": {"a": 3.555}}, "sites_in_r²SCAN": [["C", "8a", 0.125, 0.125, 0.125]], "origin_choice": 2, "starting_structure": "a measured one from the Crystallography Open Database"}, "the_guest's_place_in_r²SCAN_as_fractions_of_the_cell": [0.165, 0.085, 0.165], "nearby_atoms_in_r²SCAN_in_Å_from_the_guest_with_x_along_a_and_y_in_the_plane_of_a_and_b": [["Ir", 0.0, 0.0, 0.0], ["C", 1.06, -1.06, 1.06], ["C", 0.83, 1.18, -1.18], ["C", -1.18, 1.18, 0.83], ["C", -1.18, -0.83, -1.18], ["C", -0.13, -1.71, 1.71], ["C", 1.71, -1.71, -0.13], ["C", 1.71, 0.13, 1.71], ["C", -0.17, 1.97, 1.66], ["C", -0.17, -1.66, -1.97], ["C", -1.97, -1.66, -0.17], ["C", -1.97, 0.17, 1.66], ["C", 1.66, 1.97, -0.17], ["C", 1.66, 0.17, -1.97]]}, "notes": {"on all the methods": ["These values are for this defect alone, spread at random, with no clusters or precipitates. The higher concentrations may be far more than the crystal can dissolve.", "A charged defect comes with free carriers or with other defects that balance its charge, and their own scattering is left out, as is any heat that carriers conduct. For a shallow dopant, the free carriers can scatter more than the dopant does.", "Spin–orbit coupling is left out.", "In r²SCAN, the added resistivity at 1e20 per cm³ changes by 1.2% without the finest mesh of wavevectors, by relaxation times, and by 1.7% if the second neighbours' own force constants come from the strain alone.", "In the small supercell, one k-point leaves a force of up to 0.94 eV/Å in r²SCAN on the structure that was relaxed with several. So the defect feels its periodic images strongly there, and the other methods' differences from r²SCAN are less sure.", "The pure crystal's own force constants and scattering rates were calculated once beforehand, in 65 core-hours, which the runs below leave out.", "VASP prints its BRMIX warning once in a charged cell's first, rough run, since that starts from neutral atoms' density. That one is harmless."], "on r²SCAN": ["Left free, it lost some of the symmetry of r²SCAN's structure in the small supercell, but gained only 6 meV by that. The single k-point lacks that symmetry too and is the likely cause, so it was relaxed again with the symmetry held, and that is the structure used."], "on HSE06": ["Force constants that should be equal differ from their mean by up to 2.36 eV/Å², or 4.8% of a host atom's stiffness, so they are rough.", "Left free, it lost some of the symmetry of r²SCAN's structure in the small supercell, but gained only 3 meV by that. The single k-point lacks that symmetry too and is the likely cause, so it was relaxed again with the symmetry held, and that is the structure used."], "on PBEsol": ["Force constants that should be equal differ from their mean by up to 1.95 eV/Å², or 4.3% of a host atom's stiffness, so they are rough."]}, "run_times": ["r²SCAN relaxation in VASP (64 atoms): 150 s on 32 vCPUs (AMD EPYC).", "r²SCAN relaxation in VASP, 3 runs (64 to 216 atoms): 34 to 659 s each on 16 vCPUs (AMD EPYC, Intel Xeon).", "r²SCAN force constants in VASP, 4 runs (64 to 216 atoms): 947 to 2,276 s each on 16 vCPUs (AMD EPYC, Intel Xeon).", "the change in the force constants, and the supercell's stability, 7 runs: 1 to 2 s each on 4 vCPUs (AMD EPYC, Intel Xeon).", "the T-matrix, and the Boltzmann equation in phono3py, 3 runs: 377 to 514 s each on 16 vCPUs (AMD EPYC, Intel Xeon).", "the scattering's phase shifts, for any resonances, 3 runs: 87 to 120 s each on 16 vCPUs (AMD EPYC).", "HSE06 relaxation in VASP, 2 runs (64 atoms): 181 to 324 s each on 16 vCPUs (AMD EPYC).", "HSE06 force constants in VASP, 2 runs (64 atoms): 1,505 to 2,012 s each on 16 vCPUs (AMD EPYC, Intel Xeon).", "PBEsol relaxation in VASP (64 atoms): 60 s on 16 vCPUs (Intel Xeon).", "PBEsol force constants in VASP, 2 runs (64 atoms): 313 to 324 s each on 16 vCPUs (AMD EPYC, Intel Xeon)."]}